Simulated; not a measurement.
{"formula": "Be2SiO4", "space_group": "R-3", "property": "relaxed structure and ground state", "method": {"name": "r²SCAN+D3", "program": "dft", "in_general": "The crystal is relaxed with density functional theory in a plane-wave PAW code, using r²SCAN+D3, with spin. That is r²SCAN, a meta-GGA functional, with the D3(BJ) correction for dispersion forces. DFT starts from a learned potential's guess (PET-MAD or PET-OMat) where that lies near the starting structure, and from the starting structure too where the guess goes far. A few collinear magnetic orders are tried wherever a moment survives, and the relaxation keeps the starting symmetry unless such an order lowers it. All this is at 0 K, for perfectly ordered crystals, without zero-point energy, spin–orbit coupling or a Hubbard U. D3 adds an attraction between pairs of atoms, whose strength goes by their elements and their numbers of neighbours. It is used with Becke–Johnson damping and without its three-body term. D4 has one, but its pair terms differ too, since they depend on charges and have other fitted numbers. In the binding between layers, chains or molecules, that difference outweighed the triples in about half of 38 crystals that we compared. For some elements the pairs' strength can change abruptly with the number of neighbours, which put steps of up to 75 meV per atom in the energies of their measured crystals as we scaled the cells. Such steps turned up with Cr, Mn, Fe, Co, Ni, Ge, Mo, Tc, Ru, Pd, In, Sn, W, Re, Tl and Pb, though seldom with some of them."}, "structure": {"cell": {"a": 12.43, "c": 8.219}, "sites": [["Be", "18f", 0.0157, 0.21, 0.4156], ["Be", "18f", 0.0176, 0.2118, 0.0844], ["Si", "18f", 0.0161, 0.2116, 0.7499], ["O", "18f", 0.0002, 0.6673, 0.5834], ["O", "18f", 0.0869, 0.2089, 0.5845], ["O", "18f", 0.088, 0.2094, 0.2498], ["O", "18f", 0.088, 0.21, 0.9154]], "relaxed_in": "r²SCAN+D3", "starting_structure": "a measured one from the Crystallography Open Database", "before_relaxation": {"space_group": "R-3", "cell": {"a": 12.472, "c": 8.251}, "sites": [["Be", "18f", 0.0159, 0.2102, 0.4156], ["Be", "18f", 0.0178, 0.2119, 0.0846], ["Si", "18f", 0.016, 0.2116, 0.7499], ["O", "18f", 0.0001, 0.6672, 0.5834], ["O", "18f", 0.0866, 0.2089, 0.5849], ["O", "18f", 0.0885, 0.2097, 0.2497], ["O", "18f", 0.0878, 0.2101, 0.915]]}}, "values": {"volume_Å3_per_atom": 8.73, "density_g_per_cm3": 2.99, "formation_energy_eV_per_atom": -3.03, "band_gap_eV": 6.75, "least_direct_gap_eV": 6.79, "magnetic_order": "none"}, "measured": ["Measured at an unlisted temperature: a = 12.472 Å and c = 8.251 Å (Downs and Gibbs, American Mineralogist 72, 769, 1987; COD 9001088). The relaxed volume is 1.1% smaller. In the measured cell, the relaxed fractional coordinates put every atom within 0.01 Å of its measured place."], "notes_on_the_results": {"notes": ["Relaxed Be₂SiO₄: space group R-3, 42 atoms in the primitive cell, 8.73 Å³ per atom, 2.99 g/cm³", "Neighbours: Be1 and Be2 have 4 O at 1.62 to 1.65 Å [BeO₄ tetrahedron, angles 108 to 114°]. Si has 4 O at 1.63 Å [SiO₄ tetrahedron]. O1, O2, O3 and O4 have 1 Si at 1.63 Å and 2 Be at 1.62 to 1.65 Å. The shortest Be–Be distance is 2.72 Å, Be–Si 2.75 Å and Si–Si 3.70 Å.", "Formation energy: −3.030 eV per atom, from hcp Be (space group P6_3/mmc), Si (space group Fd-3m) and O₂ molecules.", "Magnetism: no moments survive from a start with parallel spins.", "Band gap (r²SCAN+D3): 6.75 eV, indirect, from a point near k = (0, 0, 0.39) to Γ. At their nearest, the two edges' k-points lie 0.30 Å⁻¹ apart. The least direct gap is 6.79 eV, at Γ. Here k is in the reciprocal axes of the conventional cell."]}, "run_times": {"this_calculation": ["The learned potential PET-MAD, first guess at the structure, which DFT may not use (42 atoms): 22 s on 4 vCPUs (AMD EPYC).", "r²SCAN+D3 single point, 2 runs (42 atoms): 5 s (3×3×3 k-mesh, spin-polarised) and 7 s (5×5×5 k-mesh) on 16 vCPUs (AMD EPYC).", "r²SCAN+D3 relaxation (42 atoms, 3×3×3 k-mesh, 5 steps): 7 s on 16 vCPUs (AMD EPYC).", "r²SCAN+D3 single point with band energies, 3 runs (42 atoms, 3×3×3 k-mesh): from 6 s (bands at 10 k-points) to 9 s (bands at 51 k-points) on 16 vCPUs, summing to 21 s.", "s-dftd3, D3 dispersion energies at several volumes (42 atoms): 1 s on 4 vCPUs (Intel Xeon).", "Together these used 12 vCPU-minutes."]}}